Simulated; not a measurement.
{"formula": "RuS2", "space_group": "Pa-3", "property": "an insulator's band gap by Slater's half-occupation idea, a semilocal stand-in for GW", "method": {"name": "the DFT-1/2 method, starting from the crystal as relaxed in r²SCAN", "program": "VASP 6.6.1; Quantum ESPRESSO 7.5 for the free atoms' tabulated potentials", "run_in": "PBEsol-1/2", "in_general": "Ferreira, Marques and Teles's method (2008) adds to PBEsol the change in an atom's potential on losing half an electron, cut off to give the widest gap. It is self-consistent, without spin–orbit coupling. Against Tran and Blaha's measured gaps (2017), ours average 0.3 eV too wide for 32 semiconductors (at worst 1.0), and too narrow for five wide-gap oxides (0.5), seven wide-gap halides (1.0), and copper(I) oxide and halides (0.9). Quantum ESPRESSO's atomic code gives that change in the potential, and VASP the levels. Our own scripts trim the change, add it to the PAW data, choose the shells and radii, and find the band edges.", "caveats": ["Its base functional and its rule for d shells were kept here partly because the alternatives overshot measured gaps further, and this crystal may have been among those compared."]}, "structure": {"cell": {"a": 5.632}, "sites": [["Ru", "4a", 0, 0, 0], ["S", "8c", 0.3878, 0.3878, 0.3878]], "relaxed_in": "r²SCAN", "starting_structure": "a measured one from the Crystallography Open Database"}, "values": {"band_gap_in_PBEsol-1/2_in_eV": 1.65, "excess_of_the_least_direct_gap_over_the_band_gap_in_PBEsol-1/2_in_eV": 0.39}, "notes_on_the_results": {"notes": ["Band gap in PBEsol-1/2, by VASP, on the structure that r²SCAN gave: 1.65 eV, indirect, from a point near k = (0.44, 0, 0) to Γ. The least direct gap is 2.04 eV, at Γ. Here k is in the reciprocal axes of the conventional cell.", "In plain PBEsol, the valence top's projection on the atoms' orbitals is 83% Ru d and 11% S p. Half an electron was taken from Ru 4d.", "The radii were scanned on a coarser k-mesh, where plain PBEsol gives a gap of 0.64 eV. With Ru 4d's potential cut off at 1.75, 2.05 and 2.40 Å, the gap is 1.44, 1.65 and 1.50 eV, against 0.64 without it, so 2.08 Å was taken, at the peak of a curve through those. With S 3p's potential cut off at 2.14, 2.51 and 2.94 Å, the gap is 1.40, 1.56 and 1.62 eV, against 1.66 without it, so it was left out.", "With the correction, the projection is 78% Ru d and 15% S p at the valence top, and 86% S p at the conduction bottom.", "Band gap in r²SCAN itself, by our DFT code in the ground state: 0.87 eV, indirect, from a point near k = (0.45, 0, 0) to Γ."]}, "run_times": {"this_calculation": ["VASP, PBEsol-1/2 ground state and band-edge search, with the coarser runs that choose the correction (12 atoms, 5×5×5 k-mesh): 3.2 min on 16 vCPUs (AMD EPYC)."]}}